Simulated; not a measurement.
{"material": "amorphous Hf₅₇Ti₂₃Y₂₀ oxide", "family": "amorphous high-κ oxides", "design": {"base": "Hf", "second": "Ti", "second_percent": 23, "third": "Y", "third_percent": 20, "fourth": null, "fourth_percent": 0, "nitrogen": 0}, "nominal_atomic_percent": {"Hf": 19.66, "O": 65.52, "Ti": 7.93, "Y": 6.9}, "method": "The learned potential PET-MAD-S 1.6 cooled 6 melts of about 101 atoms (starting temperature 4200 to 4400 K) at 92 to 97 K/ps, with its pressure corrected to DFT's, to 45% of their starting temperature, and then to 300 K in a few ps. r²SCAN+rVV10 then relaxed each glass's atoms and volume at 0 K. Springs kept the hot anions from pairing. So fast a quench leaves more disorder than a real glass has, and the composition may really crystallise or unmix. VASP then calculated the cells in r²SCAN+rVV10 at one k-point, without spin. A cell counts as relaxed if no force is over 0.15 eV/Å. A learned potential proposes how the ions follow a strain or a field, and directions in which it slides are pinned. That can leave one cell's modulus a fifth too high. The moduli are Voigt's averages, an upper bound. Neighbours are counted within 1.32 times the cation's usual distance to its three nearest anions, and their means are over the cations. The mean bond length averages each kind of bond's median. The formation energy is from the elements' crystals and molecules, whose runs had their own cutoff and k-meshes, with no correction. The electrons' responses are plain r²SCAN's. The spectrum is of independent electrons on a finer mesh, with the empty bands raised by HSE06's shift. Tauc's line is fitted where α is 30,000 to 200,000 per cm, and no gap is given where it ends well below the cells' lowest transitions. The index is at 633 nm, from ε∞ in a finite field, with that spectrum's dispersion.", "check_against_measurements": {"summary": "Against measurements on dense films and bulk glasses of oxides and oxynitrides, this method's mean error, and its root-mean-square error in a change, were: density 1% low and 5% (45 cases); Young's modulus 18% low and 21% (29 cases); index 1% high and 3% (34 cases); dielectric constant κ 3% low and 37% (76 cases); Tauc gap 13% low and 23% (31 cases, and 1 with no value). Over amorphous materials of all sorts, they were 1% high and 2% for 50 bond lengths, and 1% high and 13% for 53 coordination numbers. No formation energy or thermal conductivity was compared.", "properties": {"density": {"bar": "met", "least_change_taken_as_resolved": "12%"}, "Young's modulus": {"bar": "missed, with an error in a change of 21% (23% among films), against a bar of 11% and 64% for predicting no change", "least_change_taken_as_resolved": "26%"}, "refractive index": {"bar": "missed, with an error in a change of 4.1% among films, against a bar of 3.5% and 19% for predicting no change", "least_change_taken_as_resolved": "7%"}, "dielectric constant κ": {"bar": "missed, with an error in a change of 37% (45% among films), against a bar of 15% and 90% for predicting no change", "least_change_taken_as_resolved": "57%"}, "Tauc gap": {"bar": "missed, with an error in a change of 23%, against a bar of 9% and 39% for predicting no change", "least_change_taken_as_resolved": "26%"}, "mean bond length": {"bar": "missed, with an error in a change of 2.7% among films, against a bar of 2% and 22% for predicting no change", "least_change_taken_as_resolved": "4%"}, "mean coordination number": {"bar": "missed, with an error in a change of 13% (15% among films), against a bar of 10% and 69% for predicting no change", "least_change_taken_as_resolved": "17%"}}}, "density_g_per_cm3": {"mean": 7.506, "standard_error": 0.113, "cells": 6}, "youngs_modulus_gpa": {"mean": 135.308, "standard_error": 4.005, "cells": 6}, "refractive_index": {"mean": 2.141, "standard_error": 0.021, "cells": 4}, "static_dielectric_constant": {"mean": 21.748, "standard_error": 1.559, "cells": 4}, "tauc_gap_ev": {"mean": 4.378, "standard_error": 0.091, "cells": 4}, "mean_coordination": {"mean": 6.364, "standard_error": 0.068, "cells": 6}, "mean_bond_length_angstrom": {"mean": 2.118, "standard_error": 0.003, "cells": 6}, "formation_energy_ev_per_atom": {"mean": -3.678, "standard_error": 0.006, "cells": 6}, "reuss_lower_bound_on_youngs_modulus_gpa": 121.333, "neighbours": {"Hf": {"O": {"number": 6.42, "median_distance_angstrom": 2.105}}, "O": {"Hf": {"number": 1.924, "median_distance_angstrom": 2.105}, "Ti": {"number": 0.683, "median_distance_angstrom": 1.938}, "Y": {"number": 0.743, "median_distance_angstrom": 2.32}}, "Ti": {"O": {"number": 5.646, "median_distance_angstrom": 1.938}}, "Y": {"O": {"number": 7.024, "median_distance_angstrom": 2.32}}}, "spectrum": {"note": "Near and below the gap it includes the defect states that so fast a quench leaves.", "photon_energy_ev": [3.4, 3.9, 4.4, 4.9, 5.4, 5.9, 6.4, 6.9, 7.4], "epsilon_2": [0.0, 0.0, 0.03, 0.408, 1.283, 2.132, 2.515, 3.097, 3.992]}, "notes_on_the_results": {"remarks": ["HSE06's highest filled and lowest empty levels at Γ, which may be a defect's, lie 4.30, 4.25, 4.07, 4.46 eV apart in the cells. It puts the six levels on each side of the gap 1.22 eV further apart, on average, than r²SCAN does.", "Tauc's line is fitted to the cells' mean r²SCAN spectrum of independent electrons, raised by that much, where α is 30,000 to 200,000 cm⁻¹. α first reaches 10,000 cm⁻¹ at 4.60 eV and 100,000 cm⁻¹ at 5.25 eV.", "The cells' own indices are 2.172, 2.078, 2.167, 2.145, and those cells' mean density is 7.536 g/cm³."]}, "run_times": ["melt and quench on the learned potential PET-MAD-S 1.6 (with VASP's single points, to correct its pressure), 6 runs (96 to 104 atoms): 6,778 to 9,038 s each on 4 vCPUs (AMD EPYC).", "r²SCAN+rVV10 relaxation in VASP, 6 runs (96 to 104 atoms): 339 to 1,232 s each on 16 vCPUs (AMD EPYC, Intel Xeon).", "r²SCAN response to a field in VASP, 4 runs (96 to 104 atoms): 1,534 to 3,115 s each on 16 vCPUs (AMD EPYC).", "r²SCAN+rVV10 force constants in VASP, 4 runs (96 to 104 atoms): 428 to 1,932 s each on 16 vCPUs (AMD EPYC).", "r²SCAN+rVV10 elastic constants in VASP, 6 runs (96 to 104 atoms): 1,104 to 7,277 s each on 16 vCPUs (AMD EPYC).", "HSE06 levels in VASP, 4 runs (96 to 104 atoms): 208 to 398 s each on 16 vCPUs (AMD EPYC, Intel Xeon).", "r²SCAN optical spectrum in VASP, 4 runs (96 to 104 atoms): 723 to 995 s each on 16 vCPUs (AMD EPYC, Intel Xeon)."]}